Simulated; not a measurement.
{"formula": "CaNi(AsO4)(OH)", "space_group": "P2_12_12_1", "property": "magnetic ground state among collinear orders", "method": {"name": "r²SCAN+U (U = 2.4 eV on Ni)", "program": "dft", "known_error": "On oxides and halides with a U in our tests, it told rightly whether a magnet has a net moment or is an antiferromagnet in 158 of 184, missed measured ordered moments by 0.3 μB on average, and gave an order to 10 of 11 that really have none. Its competing phases and elements may have used one too. Put on one zero, their energies agreed within 0.13 meV per atom in nine of ten, but about one magnetic run in fifty ended in another state."}, "notes": ["The moments are spins alone, and a site's is that within a sphere whose radius is about 0.4 of its atom's shortest bond.", "A label such as O1 counts that element's sites, in the structure's order.", "In our tests on oxides of divalent Mn or Ni, the gap in r²SCAN with a U was mostly too narrow, by up to 1.8 eV."], "caution": "Some of these results are doubtful; see the notes after them.", "structure": {"cell": {"a": 5.914, "b": 7.431, "c": 8.917}, "sites": [["Ca", "4a", 0.0252, 0.1307, 0.1705], ["Ni", "4a", 0.2444, 0.2576, 0.504], ["H", "4a", 0.0134, 0.9894, 0.4794], ["As", "4a", 0.0168, 0.6174, 0.6823], ["O", "4a", 0.0029, 0.1025, 0.4246], ["O", "4a", 0.0102, 0.938, 0.937], ["O", "4a", 0.0891, 0.7861, 0.5645], ["O", "4a", 0.2322, 0.1461, 0.726], ["O", "4a", 0.2435, 0.6022, 0.7984]], "relaxed_in": "r²SCAN+U (U = 2.4 eV on Ni)", "starting_structure": "a calculated one from the Materials Project"}, "values": {"magnetic_order": "antiferromagnetic", "kind_of_order_is_decided_in_this_method": true, "net_moment_μB_per_formula_unit": 0.0, "site_moments_μB": {"Ni": [1.68, -1.68], "O1": [0.03, -0.03], "O2": [0.05, -0.05]}, "list_of_orders": [{"order": "the ground state's order (spins opposed in none of the Ni–Ni pairs at 2.96 Å, all at 5.73 Å, all at 5.88 Å and none at 5.91 Å)", "energy_meV_per_magnetic_atom": -4.9}, {"order": "spins opposed in half of the Ni–Ni pairs at 2.96 Å, half at 5.73 Å, half at 5.88 Å and all at 5.91 Å", "energy_meV_per_magnetic_atom": -2.9}, {"order": "spins opposed in none of the Ni–Ni pairs at 2.96 Å, half at 5.73 Å, half at 5.88 Å and none at 5.91 Å", "energy_meV_per_magnetic_atom": -2.4}, {"order": "spins opposed in half of the Ni–Ni pairs at 2.96 Å, none at 5.73 Å, none at 5.88 Å and all at 5.91 Å", "energy_meV_per_magnetic_atom": -1.3}, {"order": "spins opposed in all of the Ni–Ni pairs at 2.96 Å, none at 5.73 Å, none at 5.88 Å and none at 5.91 Å", "energy_meV_per_magnetic_atom": -1.0}, {"order": "parallel spins", "energy_meV_per_magnetic_atom": 0}]}, "ground_state": {"method": "r²SCAN+U", "program": "dft", "energy_above_hull_meV_per_atom": 0}, "notes_on_the_results": {"notes": ["By their coarse meshes of k-points, the list's energies can be several meV off.", "Spins are parallel out to 2.96 Å, and opposed in all of the Ni–Ni pairs at 5.73 Å and in all at 5.88 Å. The spins form alternating (001) layers, 4.5 Å apart.", "This is the lowest state found from 16 collinear starts. The list's distances and energies, per Ni, are from rougher runs with fewer k-points, on the structure relaxed from parallel spins. With the full k-points, and relaxed only where that promised a gain, this state lies 4.9 meV per Ni below parallel spins. Relaxing this order promised next to no gain, so its structure is the one to which the parallel start relaxed. The list leaves out further states, from −1.1 up."]}}